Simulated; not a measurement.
{"formula": "PoO2", "space_group": "Fm-3m", "property": "point defect", "of": {"defect": "interstitial Po"}, "method": {"name": "HSE06 supercell at one k-point, with the atoms held where r²SCAN left them after a search in PBEsol, and corrected for its size", "program": "VASP 6.6.1, with our DFT code for the band gap and the permittivities, and pydefect 0.10.1 for the correction", "known_error": "This sort of defect wasn't checked systematically, but donors' levels deeper than 0.1 eV were 0.3 eV from measured ones on average, and anion vacancies' 0.5 eV."}, "notes": ["Charges from +6 to +2 were calculated, in a supercell of 60 atoms whose images lie 10.2 Å apart. There, at one mean-value k-point, away from Γ, VASP relaxed 18 defect structures with PBEsol, and then, with r²SCAN, the best at each charge that the defect held. A relaxation stops, often at its first step in the second functional, once it is predicted to gain under 4 meV more in the first or 8 meV in the second, and that gain is counted. One that runs out of steps may have up to 50 meV left. The size correction (after Kumagai and Oba) uses a static permittivity of over 200.", "Only the nearest neighbours are listed, so longer bonds may be left out.", "In such a compound of Po, HSE06's gap may be too wide as well as too narrow, and the levels' depths err with it.", "The remaining notes are on the crystal's structure and ground state.", "A real form can lie above another if it is made at high pressure or temperature. DFT can also misrank two forms, as r²SCAN puts rutile above anatase, and hcp Co above bcc.", "Nearly all the compounds of Po from which the hull is built are copies of like elements' compounds, so a missing competing phase is likelier than usual.", "Without spin–orbit coupling, the gap in r²SCAN of a compound of Pb, Bi or Po can be far wider than the real one, as it is in PbTe and Bi₂Te₃.", "With spin–orbit coupling a gap in r²SCAN is usually too narrow, so it needn't be nearer the real one than the gap without."], "caution": "Some of these results are doubtful; see the notes after them.", "values": {"host_band_gap_eV": 2.58, "stable_charges": null, "transition_levels": [{"charges": "+6/+4", "above_valence_band_eV": 0.85, "below_conduction_band_eV": 1.73}, {"charges": "+4/+2", "above_valence_band_eV": 1.5, "below_conduction_band_eV": 1.09}, {"charges": "+2/+1", "above_valence_band_eV": null, "below_conduction_band_eV": null}, {"charges": "+1/0", "above_valence_band_eV": null, "below_conduction_band_eV": null}]}, "structure": {"cell": {"a": 5.453}, "sites": [["Po", "4a", 0, 0, 0], ["O", "8c", 0.25, 0.25, 0.25]], "relaxed_in": "r²SCAN", "starting_structure": "a measured one from the Crystallography Open Database"}, "ground_state": {"method": "r²SCAN", "program": "our DFT code", "energy_above_hull_meV_per_atom": 73, "magnetic_order": "none"}, "notes_on_the_results": {"notes": ["VASP then ran HSE06 on five of the defect's structures and on the perfect cell, with the atoms held. Those are the states that were stable in r²SCAN or might become so, and the hybrid hasn't tested any other charge. The valence-band top is the perfect cell's highest level, moved by r²SCAN's step from its k-point to the true top, and the gap of 2.6 eV is HSE06's by our DFT code. These values leave out spin–orbit coupling, which narrows the ground state's gap by 0.62 eV.", "The study in r²SCAN has these doubts. A separate search, for the crystal's doping limits, found this defect lower, with a formation energy at the valence-band top of −4.43 eV at a charge of +7. So which charges are stable isn't settled, nor is any level or energy that this undercuts. No charge more negative than +2 was calculated. The defect may rearrange again to take more carriers, so which of those are stable isn't known. The hybrid ran only on its structures, so a level beside a charge of +7, +1 and 0 isn't settled here either.", "As the Fermi level rises through the gap, the defect's charge seems to go from +6 to +4, then +2, then +1, then 0. (+6/+4) lies 0.85 eV above the valence-band top and 1.73 eV below the conduction-band bottom. It takes more than one electron at once, but there the charge +5 lies 0.01 eV higher, so near that a negative U isn't shown. (+4/+2) lies 1.50 eV above the valence-band top and 1.09 eV below the conduction-band bottom. It takes more than one electron at once (negative U), and there the charge +3 lies 1.07 eV higher by a hydrogen-like estimate. (+2/+1) is shallow: no supercell had that charge, and a hydrogen-like model with a calculated band mass of 0.32 free-electron masses binds it by under 0.01 eV. (+1/0) is shallow: no supercell had that charge, and a hydrogen-like model with a calculated band mass of 0.32 free-electron masses binds it by under 0.01 eV. No negative state was found to be stable in the gap.", "Counting from the valence-band top, the study from r²SCAN's energies, in the same gap, has (+6/+5) at 0.86 eV; (+5/+4) at 0.93 eV; (+4/+2) at 1.54 eV; (+2/+1) shallow, under 0.01 eV from the conduction-band bottom by a hydrogen-like model; (+1/0) shallow, under 0.01 eV from the conduction-band bottom by a hydrogen-like model. Not all of that study's levels are settled.", "At a charge of +4, it has 4 O at 2.13 to 2.16 Å. At a charge of +2, it has 4 O at 2.15 Å, and one Po atom has moved 1.4 Å away from it. At a charge of +6, it has 5 O at 2.10 to 2.34 Å, and 2 O atoms have moved 1.4 to 1.5 Å off their sites.", "At a charge of +5, HSE06 leaves a force of 0.8 eV/Å, net of any in the perfect cell, on an atom of a localised state that misses being stable by 0.01 eV, so that state might gain up to some tenths of an eV by relaxing.", "No run was made at a charge of +1 and 0, so a deeper state there isn't ruled out. No run was made at a negative charge, since the search stops where PBEsol shows no level of the defect's own for more electrons, so such a state isn't ruled out. At a charge of +6 the correction for the cell's size is 2.2 eV. It takes the charge as a point, and hasn't been tested here at so high a charge, so what rests on that state is less sure than usual. No search was made for a distortion that traps its electron on the host's atoms, and one so light is taken to stay free.", "The remaining notes are on the crystal's structure and ground state.", "Its volume ends 9% smaller than in the measured structure from which it began, which is beyond the usual error.", "The crystal lies 73 meV per atom above another structure of this formula, one built by analogy with a form of TeO₂, in space group Pbca."]}, "run_times": {"this_property": ["Our DFT code, r²SCAN single point (3 atoms, 6×6×6 k-mesh): 2 s on 4 vCPUs (AMD EPYC).", "Our DFT code, HSE06 single point with band energies (3 atoms, 6×6×6 k-mesh, bands at 2 k-points): 9 s on 16 vCPUs (AMD EPYC).", "Our DFT code, r²SCAN single point with band energies (3 atoms, 432 k-points, bands at 4 k-points): 2 s on 4 vCPUs (AMD EPYC).", "Our DFT code, r²SCAN DFPT Γ-point phonons, permittivity and Born charges with their ground state (3 atoms, 6×6×6 k-mesh, 6×6×6 k-mesh for the field's response in a reduced basis, 10×10×10 k-mesh for the sum of the electric susceptibility): 22 s on 4 vCPUs (Intel Xeon 6975P-C).", "Our DFT code, r²SCAN DFPT Γ-point phonons with their ground state (3 atoms, 1,024 k-points): 1.9 min on 4 vCPUs (AMD EPYC 7R43).", "pydefect, finite-size charge corrections, 30 runs: 1 to 3 s each on 4 vCPUs (AMD EPYC), summing to 66 s.", "Its runs, timed or not, include those on the perfect crystal, and the semilocal search for the defect's structures."]}}